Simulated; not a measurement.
{"formula": "MgCo5Al4", "space_group": "P4/mmm", "property": "electric field gradients and quadrupole couplings", "method": {"name": "r²SCAN", "program": "dft", "known_error": "In our tests on 74 crystals, none a known magnet or with a U, 83 quadrupole couplings lay typically 10% from the measured ones, but small ones can be far off, and in four salts with nearly degenerate d orbitals Fe's Mössbauer splittings were mostly 1.6 to 3 times too large."}, "notes": ["The gradients are for atoms at rest. Vzz is the tensor's principal value of largest size. A coupling is the size of eQVzz/h, for the isotope's tabulated quadrupole moment Q (Stone, IAEA, INDC(NDS)-0833, 2021). A site's number counts its element's sites in the structure's order.", "The gradients are those of the magnetic state, whose order, uneven filling of the orbitals or slight distortion can give a site a gradient or an asymmetry that the structure's symmetry forbids. Where it makes a site's atoms differ, the largest is given. An NQR line leaves out the hyperfine field of that order, which would split it.", "The remaining notes are on the crystal's structure and ground state.", "r²SCAN puts the magnetic metals Cr, Fe and Co too low in energy beside many of their compounds, so one that has been made can seem unstable, most of all where that element is among its competing phases."], "caution": "Some of these results are doubtful; see the notes after them.", "structure": {"cell": {"a": 2.857, "c": 14.35}, "sites": [["Mg", "1a", 0, 0, 0], ["Co", "1d", 0.5, 0.5, 0.5], ["Co", "2h", 0.5, 0.5, 0.1132], ["Co", "2h", 0.5, 0.5, 0.3053], ["Al", "2g", 0, 0, 0.2046], ["Al", "2g", 0, 0, 0.4017]], "relaxed_in": "r²SCAN", "starting_structure": "a calculated one from the Alexandria database"}, "values": {"sites": {"Mg": {"Vzz_1e21_V_per_m2": 0.06, "asymmetry": 0.11, "isotope": "25Mg", "quadrupole_coupling_size_MHz": 0.304, "highest_NQR_line_MHz": 0.091}, "Co1": {"Vzz_1e21_V_per_m2": -1.36, "asymmetry": 0.21, "isotope": "59Co", "quadrupole_coupling_size_MHz": 13.8, "highest_NQR_line_MHz": 2.95}, "Co2": {"Vzz_1e21_V_per_m2": 1.83, "asymmetry": 0.58, "isotope": "59Co", "quadrupole_coupling_size_MHz": 18.6, "highest_NQR_line_MHz": 3.84}, "Co3": {"Vzz_1e21_V_per_m2": -1.08, "asymmetry": 0.25, "isotope": "59Co", "quadrupole_coupling_size_MHz": 11.0, "highest_NQR_line_MHz": 2.34}, "Al1": {"Vzz_1e21_V_per_m2": -0.11, "asymmetry": 0.69, "Vzz_axis": "along c", "isotope": "27Al", "quadrupole_coupling_size_MHz": 0.394, "highest_NQR_line_MHz": 0.11}, "Al2": {"Vzz_1e21_V_per_m2": -0.13, "asymmetry": 0.15, "Vzz_axis": "at right angles to c", "isotope": "27Al", "quadrupole_coupling_size_MHz": 0.471, "highest_NQR_line_MHz": 0.141}}}, "ground_state": {"method": "r²SCAN", "program": "dft", "energy_above_hull_meV_per_atom": 65, "magnetic_order": "antiferromagnetic"}, "notes_on_the_results": {"notes": ["By Löwdin's projections, Al1's p orbital along the axis of Vzz holds 0.90 electrons, and the two across it 0.81 each on average; Al2's p orbital along the axis of Vzz holds 0.81 electrons, and the two across it 0.80 each on average. These counts move charge from anions to cations, so they compare only between sites with like neighbours, and to about 0.03 electron. In our tests an imbalance of under 0.2 electron followed the gradient poorly.", "At Mg, Co1, Co2 and Co3, a coarser mesh of k-points may change the gradient by up to a quarter, or by 0.04 × 10²¹ V/m² where it is small.", "The remaining notes are on the crystal's structure and ground state.", "DFT often gives a metal weak moments that the real one lacks, so this one's may not be real.", "In its magnetic order, a distortion strains the crystal by up to 0.7%, which is averaged out in the structure that is given."]}, "run_times": {"this_property": ["r²SCAN single point with electric field gradients, 2 runs (20 atoms, spin-polarised): 98 s (459 k-points) and 4.7 min (880 k-points) on 16 vCPUs (AMD EPYC).", "r²SCAN single point (20 atoms, 392 k-points, spin-polarised): 3.8 min on 16 vCPUs (AMD EPYC).", "Together these used 2.7 vCPU-hours."]}}